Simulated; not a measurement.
{"formula": "ErNiAl", "space_group": "P-62m", "property": "orbital make-up of the electronic states", "method": {"name": "r²SCAN, with Löwdin's projections of the states", "program": "our DFT code", "known_error": "In our tests on 61 crystals, our DFT code and VASP agreed within 0.05 eV on a centre and 1 point on a share nine times in ten, but another choice of orbitals often changes a share by 10 to 60% of itself, and typically moves a centre by 0.1 eV, or by 0.3 for an early metal's d and 0.7 for a metal's p."}, "notes": ["Our DFT code projects the states on free atoms' orbitals, made orthogonal by Löwdin's method, and our own script averages over energy, so counts and shares are approximate.", "A shell's centre is the mean energy of the middle 80% of its filled states, over all its element's atoms, and its marks are the means around their 10% and 90% points. Its count includes its share of the bonds, so a formally empty shell has one too.", "Energies are from the Fermi level, and states are counted down to −12 eV, or −17 for Er 5d and Al 3p. A shell may have gaps between its marks, so its centre is a mean and needn't be a level. Weight in a distant band can pull a mark far out, and the centre too.", "Densities of states are of both spins, and are converged to about 5%, except beside narrow peaks and in dips. Those at the Fermi level are averaged over about 0.1 eV, so beside a steep edge they take in its tail.", "The rest of the states lies in shells that aren't named, such as most elements' outer s, or in no orbital, as between the atoms. Most metals' empty p shells aren't projected on, so their neighbours' counts and shares take in part of that weight.", "The d shell of Er is wide enough to take in part of the neighbours' states, so its weight in the filled states and at the Fermi level can be too high.", "The remaining notes are on the crystal's structure and ground state.", "A real form can lie above another if it is made at high pressure or temperature. DFT can also misrank two forms, as r²SCAN puts rutile above anatase, and hcp Co above bcc.", "Er is calculated as trivalent, with its 4f electrons held in the core, so their moment and levels are left out. Its PAW file is pslibrary's, regenerated with an added f projector that was set by agreement with VASP."], "caution": "The crystal's structure or ground state is in some doubt; see the notes after the results.", "structure": {"cell": {"a": 6.933, "c": 3.774}, "sites": [["Er", "3f", 0.4176, 0, 0], ["Ni", "1a", 0, 0, 0], ["Ni", "2d", "1/3", "2/3", 0.5], ["Al", "3g", 0.7636, 0, 0.5]], "relaxed_in": "r²SCAN", "starting_structure": "a calculated one from the Materials Project"}, "values": {"filled_shells": {"Er 5d": {"electrons_per_atom": 2.3, "centre_eV": -2.32, "lower_mark_eV": -5.0, "upper_mark_eV": -0.3}, "Ni 3d": {"electrons_per_atom": 8.9, "centre_eV": -1.98, "lower_mark_eV": -2.8, "upper_mark_eV": -1.2}, "Al 3p": {"electrons_per_atom": 2.3, "centre_eV": -2.75, "lower_mark_eV": -6.0, "upper_mark_eV": -0.4}}, "states_at_the_fermi_level_per_eV_per_atom": 0.73, "mean_states_per_eV_per_atom_in_ranges_from_the_fermi_level": {"−1.5 to 0 eV": 0.66, "−0.3 to 0 eV": 0.7, "0 to 0.3 eV": 0.68, "0 to 1.5 eV": 0.47}, "shares_at_the_fermi_level_percent": {"Er 5d": 37, "Al 3p": 29, "Ni 3d": 22, "the rest": 12}, "states_at_the_fermi_level_per_eV_per_atom_of_its_element": {"Er 5d": 0.81, "Ni 3d": 0.49, "Al 3p": 0.63}}, "ground_state": {"method": "r²SCAN", "program": "our DFT code", "energy_above_hull_meV_per_atom": 8, "magnetic_order_without_4f_moments": "none"}, "notes_on_the_results": {"notes": ["Within 1.5 eV of the Fermi level the density of states, per eV and atom and averaged over about 0.1 eV, is highest (1.27) at the lower end of that range. Within 1.5 eV of the Fermi level it is lowest (0.29) at +1.00 eV.", "The remaining notes are on the crystal's structure and ground state.", "The crystal lies 8 meV per atom above another structure of this formula, one built by analogy with a form of ErNiGa, in space group Pnma."]}, "run_times": {"this_property": ["Our DFT code, r²SCAN single point with density of states (9 atoms, 360 k-points, 2,057-point k-mesh for the density of states): 70 s on 4 vCPUs (AMD EPYC)."]}}